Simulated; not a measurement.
{"formula": "AgScPuS4", "space_group": "Imma", "property": "effective masses", "method": {"name": "r²SCAN without spin–orbit coupling or phonons, as the bare bands' conductivity masses, averaged over each edge's carriers at 300 K", "program": "The DFT code and BoltzTraP2 26.3.1", "known_error": "We have no test on magnets or on bands as narrow as its electrons', whose masses depend strongly on the functional, and whose real carriers often hop as small polarons."}, "notes": ["A carrier's mass is the harmonic mean over directions.", "The distance to the next band is the least at one k-point, among the states within 0.1 eV of the edge.", "The masses are averaged over magnetic domains.", "The moments are held in their order, which a real crystal may have lost at 300 K. Another order, even of nearly the same energy, can halve or double a heavy mass.", "In reality an actinide's 5f bands are much changed by spin–orbit coupling and by correlation, which are left out, so the figures for any edge that is made of them are only a rough guide.", "The remaining notes are on the crystal's structure and ground state.", "A partly filled 5f shell has several states in r²SCAN, and a calculation can end in one that is up to 0.1 eV per atom above the lowest, with another gap and another ranking of the magnetic orders.", "r²SCAN puts the filled 5f levels of plutonium too high and the empty ones too low, so the real gap may be much wider than r²SCAN's.", "r²SCAN can choose the wrong magnetic order, or give one to a crystal that really has none."], "caution": "Some of these results are doubtful; see the notes after them.", "structure": {"cell": {"a": 7.514, "b": 8.096, "c": 10.844}, "sites": [["Ag", "4e", 0, 0.25, 0.6444], ["Sc", "4c", 0.25, 0.25, 0.25], ["Pu", "4a", 0, 0, 0], ["S", "8h", 0, 0.0301, 0.2465], ["S", "8i", 0.2372, 0.25, 0.0118]], "relaxed_in": "r²SCAN", "starting_structure": "a calculated one from the Alexandria database"}, "values": {"electron_mass_mₑ": 31, "electron_masses_by_direction_mₑ": {"along c": 23, "along b": 31, "along a": 48}, "electron_density_of_states_mass_mₑ": 17, "effective_density_of_conduction_states_at_300_K_per_cm3": 1.8e+21, "distance_to_the_next_conduction_band_of_its_spin_eV": 0.0, "hole_mass_mₑ": 1.5, "hole_masses_by_direction_mₑ": {"along b": 0.73, "along c": 2.2, "along a": 4.6}, "hole_density_of_states_mass_mₑ": 1.8, "effective_density_of_valence_states_at_300_K_per_cm3": 6.2e+19, "distance_to_the_next_valence_band_of_its_spin_eV": 0.22}, "ground_state": {"method": "r²SCAN", "program": "dft", "energy_above_hull_meV_per_atom": 0, "magnetic_order": "antiferromagnetic", "kind_of_order_is_decided_in_this_method": false}, "notes_on_the_results": {"notes": ["Two bands of one spin meet at the conduction bottom, to within 5 meV.", "The gap of these bands, 0.50 eV, is well under HSE06's, 1.34, so their edges may be other states than the real ones, or have other shapes.", "The magnetic cell is twice as large as the crystal's primitive cell. That folds the bands, so the next band can be the same one, brought from another wavevector.", "The remaining notes are on the crystal's structure and ground state.", "The ground state's moments on plutonium are the spins alone, without the orbital moments that spin–orbit coupling brings. The real moments on plutonium, and their order, may be quite different, or they may vanish.", "The magnetic order is undecided, since the lowest states are too close to rank with confidence.", "The gap depends on the order: in r²SCAN and on the same k-points, another state, with a net moment of 4.0 μB per formula unit, has a gap that is 0.11 eV narrower.", "The ground state's band edges weren't searched for again with spin–orbit coupling, so its gap with that may be too wide."]}, "run_times": {"this_property": ["r²SCAN single point with band energies, 7 runs (28 atoms, 64 k-points, spin-polarised): from 57 s (bands at 30 k-points) to 15 min (bands at 216 k-points) on 16 vCPUs, summing to 44 min.", "BoltzTraP2, band interpolation and Boltzmann transport (28 atoms, 16 bands, 413 irreducible k-points): 4 s on 4 vCPUs (AMD EPYC).", "Together these used 12 vCPU-hours."]}}